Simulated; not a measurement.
{"formula": "SrCa3Se4", "space_group": "P4/mmm", "property": "relaxed structure and formation energy", "method": {"name": "r²SCAN+rVV10", "program": "dft"}, "notes": ["A learned potential took the relaxation's first steps, and DFT finished it. No distortion of lower symmetry was looked for, except any that an order of spins or orbitals brings, so the crystal may be unstable against one.", "The hull is built from a list of measured and predicted phases of these elements, in the same method. Most of those were relaxed by a learned potential and then loosely by DFT, which in a few left the potential's cell as it was.", "A label such as Ca1 counts that element's sites, in the structure's order.", "The formation energy is relative to fcc Sr (ferromagnetic in r²SCAN+rVV10, unlike the real metal; the moments lower that metal by about 8 meV per Sr atom), fcc Ca and trigonal Se.", "The gap in r²SCAN+rVV10 is typically 20 to 30% too narrow, by our tests."], "values": {"formation_energy_eV_per_atom": -2.332, "energy_above_hull_meV_per_atom": 18, "cohesive_energy_eV_per_atom": 4.76, "band_gap_eV": 2.48, "gap_is_direct": true, "least_direct_gap_eV": 2.48, "density_g_per_cm3": 4.03, "volume_Å3_per_atom": 27.0, "magnetic_order": "none", "dimensions_of_bonding": 3, "is_polar": false, "nearest_neighbours_Å": {"Ca–Se": 2.92, "Sr–Se": 3.0}, "neighbours": {"Sr": "6 Se (4 at 3.00 and 2 at 3.07 Å) [SrSe₆ octahedron]", "Ca1": "6 Se (2 at 2.92 and 4 at 3.00 Å) [CaSe₆ octahedron]", "Ca2": "6 Se (1 at 2.95, 4 at 3.00 and 1 at 3.04 Å) [CaSe₆ octahedron]", "Se1": "4 Sr at 3.00 Å and 2 Ca at 3.04 Å", "Se2": "6 Ca (2 at 2.95 and 4 at 3.00 Å)", "Se3": "5 Ca (1 at 2.92 and 4 at 3.00 Å) and 1 Sr at 3.07 Å"}, "lowest_mixture_of_other_formulas": [{"formula": "CaSe", "space_group": "Fm-3m", "share_of_atoms": 0.75, "formation_energy_eV_per_atom": -2.337, "structure_is_from": "the Materials Project"}, {"formula": "SrSe", "space_group": "Fm-3m", "share_of_atoms": 0.25, "formation_energy_eV_per_atom": -2.388, "structure_is_from": "the Materials Project"}], "energy_above_that_mixture_meV_per_atom": 18}, "structure": {"cell": {"a": 4.247, "c": 11.979}, "sites": [["Sr", "1a", 0, 0, 0], ["Ca", "1b", 0, 0, 0.5], ["Ca", "2h", 0.5, 0.5, 0.2536], ["Se", "1c", 0.5, 0.5, 0], ["Se", "1d", 0.5, 0.5, 0.5], ["Se", "2g", 0, 0, 0.256]], "relaxed_in": "r²SCAN+rVV10", "before_relaxation": {"source": "a calculated one from the Open Quantum Materials Database", "space_group": "P4/mmm", "cell": {"a": 4.282, "c": 12.062}, "sites": [["Sr", "1a", 0, 0, 0], ["Ca", "1b", 0, 0, 0.5], ["Ca", "2h", 0.5, 0.5, 0.2542], ["Se", "1c", 0.5, 0.5, 0], ["Se", "1d", 0.5, 0.5, 0.5], ["Se", "2g", 0, 0, 0.2564]]}}, "notes_on_the_results": {"notes": ["Through its 6 Se, Sr shares edges with 4 Sr and 8 Ca, and corners with 4 Sr (Sr–Se–Sr 180°) and 2 Ca. Through its 6 Se, Ca1 shares edges with 12 Ca, and corners with 2 Sr and 4 Ca (Ca–Se–Ca 180°). Through its 6 Se, Ca2 shares edges with 4 Sr and 8 Ca, and corners with 6 Ca (Ca–Se–Ca 179 to 180°).", "Another structure of this formula, one from Alexandria in space group Cmmm, lies 6 meV per atom below the crystal. That structure has a formation energy of −2.337 eV per atom and 26.9 Å³ per atom, and is listed with 8 atoms in its primitive cell. On its own mesh of k-points, that structure's gap is 2.5 eV in r²SCAN+rVV10.", "No moments survive from a start with parallel spins.", "The band gap is direct, at Γ."], "on_the_method": {"known_error": "On compounds with a large volume per atom in our tests, it missed measured formation enthalpies by 0.06 eV per atom and volumes by 1.7% on average. Its competing phases and elements may have used any of our builds. Put on one zero, their energies agreed within 0.13 meV per atom in nine of ten, but about one magnetic run in fifty ended in another state."}}, "run_times": {"relaxation_and_ground_state": ["The learned potential PET-MAD, first guess at the structure, which DFT may not use (8 atoms): 17 s on 4 vCPUs (AMD EPYC).", "r²SCAN+rVV10 single point, 2 runs (8 atoms): 10 s (196 k-points) and 15 s (50 k-points, spin-polarised) on 4 vCPUs (AMD EPYC).", "r²SCAN+rVV10 relaxation (8 atoms, 50 k-points, 4 steps): 11 s on 4 vCPUs (AMD EPYC).", "r²SCAN+rVV10 single point with band energies, 3 runs (8 atoms, 50 k-points): from 6 s (bands at 10 k-points) to 18 s (bands at 40 k-points) on 4 vCPUs (AMD EPYC), summing to 32 s.", "Together these used 5.7 vCPU-minutes."]}}